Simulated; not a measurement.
{"formula": "Ag2PO3F", "space_group": "C2/c", "property": "relaxed structure and formation energy", "method": {"name": "r²SCAN", "program": "dft", "known_error": "On oxides and halides in our tests, it missed measured formation enthalpies by 0.07 eV per atom and volumes by 1% on average. Its competing phases and elements may have used any of our builds. Put on one zero, their energies agreed within 0.13 meV per atom in nine of ten, but about one magnetic run in fifty ended in another state."}, "notes": ["The hull is built from a list of measured and predicted phases of these elements, in the same method. Most of those were relaxed by a learned potential and then loosely by DFT, which in a few left the potential's cell as it was.", "In our tests the cohesive energies of 22 transition metals missed by 0.4 eV per atom on average, and a compound carries its elements' errors in proportion.", "A label such as Ag1 counts that element's sites, in the structure's order.", "The formation energy is relative to fcc Ag, black P (measured enthalpies usually start from red P or else from white P, which lies higher), O₂ molecules and F₂ molecules.", "Our list of phases has no other structure of this formula, so none was compared.", "r²SCAN puts Cu's and Ag's filled d levels too high, so such a compound's gap is typically 0.8 to 1.5 eV too narrow, and can close."], "structure": {"cell": {"a": 9.35, "b": 5.446, "c": 14.825, "beta": 84.83}, "sites": [["Ag", "4a", 0, 0, 0], ["Ag", "4e", 0, 0.0336, 0.25], ["Ag", "8f", 0.1255, 0.4466, 0.6768], ["P", "8f", 0.1947, 0.4506, 0.883], ["O", "8f", 0.0802, 0.2547, 0.8751], ["O", "8f", 0.1539, 0.1491, 0.1146], ["O", "8f", 0.1839, 0.3364, 0.3176], ["F", "8f", 0.1571, 0.4339, 0.4805]], "relaxed_in": "r²SCAN", "before_relaxation": {"source": "a measured one from the Crystallography Open Database", "space_group": "C2/c", "cell": {"a": 9.246, "b": 5.585, "c": 14.784, "beta": 90.18}, "sites": [["Ag", "4a", 0, 0, 0], ["Ag", "4e", 0, 0.0312, 0.25], ["Ag", "8f", 0.1505, 0.4635, 0.6653], ["P", "8f", 0.1873, 0.4571, 0.8808], ["O", "8f", 0.0735, 0.2665, 0.8669], ["O", "8f", 0.1606, 0.1393, 0.1097], ["O", "8f", 0.1755, 0.3362, 0.3157], ["F", "8f", 0.1517, 0.43, 0.4758]]}}, "values": {"formation_energy_eV_per_atom": -1.586, "energy_above_hull_meV_per_atom": 4, "cohesive_energy_eV_per_atom": 4.23, "band_gap_eV": 1.39, "gap_is_direct": true, "least_direct_gap_eV": 1.39, "density_g_per_cm3": 5.54, "volume_Å3_per_atom": 13.43, "magnetic_order": "none", "dimensions_of_bonding": 3, "is_polar": false, "nearest_neighbours_Å": {"P–O": 1.52, "P–F": 1.59, "Ag–O": 2.36}, "neighbours": {"Ag1": "4 O (2 at 2.38 and 2 at 2.46 Å) and 2 F at 2.78 Å [AgO₄F₂ octahedron, uneven bonds, angles 73 to 107°; 2 more F at 3.26 Å]", "Ag2": "6 O (2 at 2.44, 2 at 2.59 and 2 at 2.64 Å) and 2 Ag at 3.03 Å", "Ag3": "4 O at 2.36 to 2.50 Å, 1 F at 2.90 Å and 2 Ag at 3.03 and 3.05 Å", "P": "3 O at 1.52 Å and 1 F at 1.59 Å", "O1, O2 and O3": "1 P at 1.52 Å and 3 Ag at 2.36 to 2.64 Å", "F": "1 P at 1.59 Å and 2 Ag at 2.78 and 2.90 Å"}, "shortest_distances_of_other_pairs_Å": {"Ag–P": 3.18}, "lowest_mixture_of_other_formulas": [{"formula": "Ag3PO4", "space_group": "C2/c", "share_of_atoms": 0.571, "formation_energy_eV_per_atom": -1.234, "structure_is_by_analogy": true}, {"formula": "AgPO2F2", "space_group": "C2/c", "share_of_atoms": 0.429, "formation_energy_eV_per_atom": -2.064, "structure_is_from": "the Materials Project"}], "energy_above_that_mixture_meV_per_atom": 4}, "measured": ["Measured at an unlisted temperature: a = 9.246 Å, b = 5.585 Å, c = 14.784 Å and β = 90.18° (Weil et al., Inorganic Chemistry, 2007; COD 4307223). The relaxed volume is 1.5% smaller. In the measured cell, the relaxed fractional coordinates put the farthest atom 0.30 Å from its measured place.", "Measured: volume 13.63 Å³/atom (293 K, diffraction)."], "notes_on_the_results": {"notes": ["DFT reaches this structure both by itself and after a learned potential has taken the relaxation's first steps. No distortion of lower symmetry was looked for, except any that an order of spins or orbitals brings, so the crystal may be unstable against one.", "Through its 4 O and 2 F, Ag1 shares edges with 4 Ag, and corners with 2 Ag (Ag–O–Ag 121°) and 6 P. Through its 6 O, Ag2 shares edges with 4 Ag, and corners with 4 Ag (Ag–O–Ag 75 to 97°) and 6 P. Through its 4 O and 1 F, Ag3 shares edges with 2 Ag, and corners with 5 Ag (Ag–O–Ag 75 to 124°) and 5 P. Through its 3 O and 1 F, P shares corners with 11 Ag.", "The Ag₃PO₄ in the mixture lies 12 meV per atom below a measured form, which is in space group P-43n (COD 1007043).", "No moments survive from a start with parallel spins.", "The band gap is direct, at Γ."]}, "run_times": {"relaxation_and_ground_state": ["r²SCAN single point, 3 runs (28 atoms): from 9 s (24 k-points, spin-polarised) to 13 s (98 k-points) on 16 vCPUs (AMD EPYC), summing to 31 s.", "r²SCAN relaxation, 2 runs (28 atoms, 24 k-points, 7 steps): 9 to 14 s each on 16 vCPUs (AMD EPYC).", "r²SCAN single point with band energies (28 atoms, 24 k-points, bands at 77 k-points): 15 s on 16 vCPUs (AMD EPYC).", "r²SCAN single point with band energies (28 atoms, 24 k-points, bands at 11 k-points): 15 s on 4 vCPUs (AMD EPYC).", "Together these used 19 vCPU-minutes."]}}